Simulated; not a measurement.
{"formula": "InSiSe3", "space_group": "P-31m", "property": "Bader charges", "method": {"name": "r²SCAN+rVV10, with Bader's analysis of the density", "program": "our DFT code", "known_error": "In our tests on over 100 crystals, our DFT code's and VASP's mean charges of an element differed by 0.01 e in the median, and by about 0.3 e at most, in perchlorates, where our DFT code's match a calculation with all the electrons."}, "notes": ["A Bader charge is not an oxidation state: in a salt it's usually smaller, and in an alloy it also counts how the atoms share the space.", "Our own script averages the atoms' charges, and gives any maximum of the density on a bond between two like atoms of a non-metal or metalloid to those atoms.", "The remaining notes are on the crystal's structure and ground state.", "The gap in r²SCAN+rVV10 is typically 20 to 30% too narrow, by our tests."], "structure": {"cell": {"a": 6.519, "c": 6.788}, "sites": [["In", "2c", "1/3", "2/3", 0], ["Si", "2e", 0, 0, 0.1677], ["Se", "6k", 0.3361, 0, 0.2608]], "relaxed_in": "r²SCAN+rVV10", "starting_structure": "a calculated one, made by putting other elements into a structure from the Materials Project or the Crystallography Open Database and relaxing it with the learned potential PET-OMat"}, "values": {"mean_charges_e": {"In": 1.2, "Si": 1.66, "Se": -0.95}, "mean_basin_volumes_Å3": {"In": 17.2, "Si": 10.4, "Se": 32.4}}, "ground_state": {"method": "r²SCAN+rVV10", "program": "our DFT code", "energy_above_hull_meV_per_atom": 0, "magnetic_order": "none"}, "run_times": {"this_property": ["Our DFT code, r²SCAN+rVV10 single point with Bader charges (10 atoms, 192 k-points): 30 s on 4 vCPUs (Intel Xeon)."]}}